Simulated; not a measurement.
{"formula": "InGa3N4", "space_group": "Cm", "property": "dielectric response", "method": {"name": "r²SCAN perturbation theory, at 0 K", "program": "dft", "known_error": "In our tests against measurements, in r²SCAN, electronic permittivities of main-group and closed-shell compounds were typically 4% too high (65 crystals), and static ones under 20 were 4% off (85, mostly measured at room temperature)."}, "notes": ["In our tests on crystals that have gaps under 1.5 eV and no Pb or Bi, the electronic permittivity was up to 40% off.", "The indices and the reflectance, at normal incidence, hold well below the gap and above the vibrations, and the polarisability is by Clausius and Mossotti's relation. A single permittivity is a mean over directions, and the single index and the reflectance follow from the mean electronic permittivity. The principal indices are listed lowest first, and the birefringence is their spread.", "Tensors have x along a and y in the plane of a and b, and a Born tensor is that of the atom at its site's listed position, with a row for each direction of the field. An element's sites are numbered in the structure's order.", "The listed frequencies are harmonic, at Γ and transverse, with each degenerate set given once. Stability away from Γ wasn't calculated.", "The static permittivity is for a cell that keeps its shape, so it leaves out any part from a piezoelectric strain.", "The remaining notes are on the crystal's structure and ground state.", "The gap in r²SCAN is typically 20 to 30% too narrow, by our tests."], "caution": "Some of these results are doubtful; see the notes after them.", "structure": {"cell": {"a": 12.063, "b": 3.266, "c": 5.681, "beta": 117.8}, "sites": [["In", "2a", 0, 0, 0], ["Ga", "2a", 0.2459, 0, 0.5812], ["Ga", "2a", 0.4981, 0, 0.5038], ["Ga", "2a", 0.7542, 0, 0.0913], ["N", "2a", 0.1994, 0, 0.1997], ["N", "2a", 0.4265, 0, 0.7427], ["N", "2a", 0.6864, 0, 0.6925], ["N", "2a", 0.9374, 0, 0.2919]], "relaxed_in": "r²SCAN", "starting_structure": "an ordered model of a disordered alloy, made by putting other elements into a structure from the Materials Project or the Crystallography Open Database and relaxing it with the learned potential PET-OMat"}, "values": {"static_permittivity": 10.9, "electronic_permittivity": 6.02, "ionic_permittivity": 4.85, "refractive_index": 2.45, "principal_refractive_indices": [2.436, 2.443, 2.484], "birefringence": 0.048, "reflectance_below_the_gap": 0.177, "electronic_polarisability_Å3_per_formula_unit": 14.8, "static_permittivity_tensor": [[11.2, 0, 0.4], [0, 10.6, 0], [0.4, 0, 10.8]], "electronic_permittivity_tensor": [[6.1, 0, 0.1], [0, 5.93, 0], [0.1, 0, 6.05]], "born_charges_e": [{"site": "In", "mean": 2.78, "tensor": [[2.84, 0, 0.03], [0, 2.73, 0], [0.06, 0, 2.78]]}, {"site": "Ga1", "mean": 2.74, "tensor": [[2.89, 0, 0.02], [0, 2.66, 0], [0.04, 0, 2.68]]}, {"site": "Ga2", "mean": 2.73, "tensor": [[2.8, 0, 0.08], [0, 2.71, 0], [0.04, 0, 2.68]]}, {"site": "Ga3", "mean": 2.72, "tensor": [[2.7, 0, 0.1], [0, 2.7, 0], [0.09, 0, 2.76]]}, {"site": "N1", "mean": -2.74, "tensor": [[-2.72, 0, 0.04], [0, -2.76, 0], [0.07, 0, -2.73]]}, {"site": "N2", "mean": -2.74, "tensor": [[-2.99, 0, -0.02], [0, -2.57, 0], [-0.04, 0, -2.68]]}, {"site": "N3", "mean": -2.73, "tensor": [[-2.76, 0, -0.06], [0, -2.68, 0], [-0.1, 0, -2.75]]}, {"site": "N4", "mean": -2.76, "tensor": [[-2.77, 0, -0.2], [0, -2.79, 0], [-0.17, 0, -2.73]]}], "infrared_active_frequencies_cm-1": [109, 120, 136, 155, 167, 170, 302, 306, 316, 490, 497, 502, 538, 548, 561, 567, 582, 583, 642, 676, 683], "permittivity_that_each_adds": [0.02, 0.01, 0.01, 0.01, 0.0, 0.01, 0.02, 0.02, 0.0, 1.06, 0.83, 1.46, 0.64, 0.04, 0.52, 0.09, 0.04, 0.01, 0.01, 0.04, 0.01], "other_optical_frequencies_cm-1": [], "highest_polar_longitudinal_frequency_cm-1": 715}, "ground_state": {"method": "r²SCAN", "program": "dft", "energy_above_hull_meV_per_atom": 55, "magnetic_order": "none"}, "notes_on_the_results": {"notes": ["The k-mesh may be coarse for the vibrations. It wasn't refined further, since a small error in their forces would change the static permittivity by under 4%.", "The least direct gap is only 1.39 eV in r²SCAN, whose gaps are usually too narrow, so the electronic permittivity and the figures that follow from it may be too large. In our tests r²SCAN's ε∞ was 7% above measurement in GaAs, but 29% in Cu₂O, whose band edge has d states.", "Of the 4.85 that the ions add to the mean permittivity, 1.46 comes from the vibration at 502 cm⁻¹ (kinetic energy 85% N and 15% Ga), 1.06 from that at 490 cm⁻¹ (85% N and 15% Ga) and 0.83 from that at 497 cm⁻¹ (87% N and 12% Ga). The polar vibrations' mean frequency, weighted by what each adds and taken over inverse squares, is 510 cm⁻¹. That leaves out those under 306 cm⁻¹, which together add only 0.08.", "The lowest optical vibration's kinetic energy is 55% In and 35% Ga, and the highest one's 99% N."]}, "run_times": {"this_property": ["r²SCAN DFPT Γ-point phonons, permittivity and Born charges with their ground state (8 atoms, 240 k-points, 1,080-point k-mesh for the density and further k-points of its own for the field's response): 61 s on 16 vCPUs (AMD EPYC)."]}}